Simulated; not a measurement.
{"formula": "SrAcON", "space_group": "P4/mmm", "property": "refractive index and optical absorption", "method": {"name": "r²SCAN by independent particles, moved to HSE06's gap, without excitons, local fields, phonons or spin–orbit coupling", "program": "dft", "known_error": "In our tests on 54 crystals with direct gaps over 1.2 eV, it missed the refractive index measured below the gap by 3% on average, while Abbe numbers were about a quarter too high, and absorption near the edge was often only half the measured."}, "notes": ["The remaining notes are on the crystal's structure and ground state.", "With spin–orbit coupling a gap in r²SCAN is usually too narrow, so it needn't be nearer the real one than the gap without."], "caution": "Some of these results are doubtful; see the notes after them.", "values": {"refractive_index_at_long_wavelengths": 2.33, "electronic_permittivity": 5.42, "refractive_index_at_589_nm": 2.47, "refractive_index_at_589_nm_by_polarisation": {"across c": 2.59, "along c": 2.2}, "birefringence_at_long_wavelengths": 0.102, "birefringence_at_589_nm": 0.391, "abbe_number": null, "onset_of_direct_absorption_at_1_per_μm_eV": 1.19, "onset_above_band_gap_eV": 0.24, "onset_of_direct_absorption_at_10_per_μm_eV": 2.85, "direct_absorption_at_589_nm_per_μm": 6.9, "efficiency_of_an_ideal_solar_cell_0.5_μm_thick_by_direct_absorption_percent": 22.7}, "structure": {"cell": {"a": 3.817, "c": 5.326}, "sites": [["Sr", "1a", 0, 0, 0], ["Ac", "1d", 0.5, 0.5, 0.5], ["O", "1c", 0.5, 0.5, 0], ["N", "1b", 0, 0, 0.5]], "relaxed_in": "r²SCAN", "starting_structure": "a calculated one from the Open Quantum Materials Database"}, "ground_state": {"method": "r²SCAN", "program": "dft", "energy_above_hull_meV_per_atom": 32, "magnetic_order": "none"}, "notes_on_the_results": {"notes": ["Every transition is moved up by 0.64 eV, which makes the least direct gap 1.13 eV, as in HSE06. The band gap in HSE06 is 0.95 eV, and without phonons nothing is absorbed between the two.", "The transition across r²SCAN's least direct gap, at M, is weak: its Kane energy 2|p|²/m is 0.13 eV, as a mean over polarisations (0.00 across c and 0.39 along c). Several states lie at each end, and the Kane energy is summed over those at one end. The first transition at that point whose mean Kane energy is 1 eV or more lies 0.82 eV higher.", "Some polarisation reaches 1 per μm at 1.13 eV, and at 1.58 eV all of them do, a spread of 0.44 eV. By axis, it is first reached at 1.58 eV across c and 1.13 eV along c.", "Light of 589 nm lies above the direct gap, so the index there is the real part of a complex one, which we haven't tested and which can change fast with the wavelength. The mean index doesn't rise from 656 nm to 486, where it is 2.48 and 2.33, so it has no Abbe number.", "Sunlight (AM1.5G) offers 51.0 mA/cm² above the band gap of 0.95 eV, of which a film 500 nm thick on a mirror, with no reflection at its front, absorbs 37.7 by direct transitions. With only the radiative loss of a perfect absorber with that gap, a film's efficiency would be 22.7%. That is as uncertain as the absorption near the edge.", "The shift exceeds the gap that it corrects, so the strength of the absorption near the edge is uncertain.", "Spin–orbit coupling, which is left out, narrows the least direct gap by 0.43 eV, and may move the onsets by as much. The absorption at 589 nm could then be much stronger. A solar cell's efficiency could be far from this one.", "The onsets share the error of HSE06's gap. In our tests on 27 semiconductors to which it gave under 1 eV, HSE06 missed the measured gap by 0.2 eV on average.", "The remaining notes are on the crystal's structure and ground state.", "In r²SCAN, a gap as narrow as this crystal's is often half the real one, or less."]}, "run_times": {"this_property": ["HSE06 single point with band energies (4 atoms, 245 k-points, bands at 2 k-points): 24 s on 16 vCPUs (Intel Xeon).", "r²SCAN single point with independent-particle optics, 2 runs (4 atoms, 392 k-points): 12 s (1 k-point for the optics, 23 empty bands) and 2.5 min (33 empty bands, k·p interpolation between the k-points) on 4 vCPUs (Intel Xeon).", "Together these used 17 vCPU-minutes."]}}